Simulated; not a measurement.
{"formula": "YNiIn2", "space_group": "Cmcm", "property": "relaxed structure and formation energy", "method": {"name": "r²SCAN", "program": "dft", "known_error": "On alloys and other crystals with few anions or none in our tests, it missed measured formation enthalpies by 0.05 eV per atom and volumes by 1.5% on average."}, "notes": ["A learned potential took the relaxation's first steps, and DFT finished it. No distortion of lower symmetry was looked for, except any that an order of spins or orbitals brings, so the crystal may be unstable against one.", "The hull is built from a list of measured and predicted phases of these elements, in the same method. Most of those were relaxed by a learned potential and then loosely by DFT, which in a few left the potential's cell as it was.", "In our tests the cohesive energies of 22 transition metals missed by 0.4 eV per atom on average, and a compound carries its elements' errors in proportion.", "The states at the Fermi level are averaged over about 0.1 eV.", "The relaxed crystal is itself among the listed phases, one from the Materials Project."], "structure": {"cell": {"a": 4.311, "b": 10.466, "c": 7.301}, "sites": [["Y", "4c", 0, 0.0674, 0.25], ["Ni", "4c", 0, 0.7875, 0.25], ["In", "8f", 0, 0.3553, 0.0496]], "relaxed_in": "r²SCAN", "before_relaxation": {"source": "a measured one from the Crystallography Open Database", "space_group": "Cmcm", "cell": {"a": 4.315, "b": 10.42, "c": 7.3}, "sites": [["Y", "4c", 0, 0.0686, 0.25], ["Ni", "4c", 0, 0.7876, 0.25], ["In", "8f", 0, 0.3571, 0.0498]]}}, "values": {"formation_energy_eV_per_atom": -0.535, "energy_above_hull_meV_per_atom": 0, "cohesive_energy_eV_per_atom": 3.93, "band_gap_eV": 0.0, "states_at_fermi_level_per_eV_per_atom": 0.41, "unenhanced_sommerfeld_coefficient_mJ_per_K2_per_mol_of_atoms": 0.97, "density_g_per_cm3": 7.61, "volume_Å3_per_atom": 20.59, "magnetic_order": "none", "dimensions_of_bonding": 3, "is_polar": false, "nearest_neighbours_Å": {"Ni–In": 2.65, "Y–Ni": 2.93}, "neighbours": {"Y": "3 Ni (1 at 2.93 and 2 at 3.15 Å) and 10 In (4 at 3.18, 2 at 3.35 and 4 at 3.42 Å)", "Ni": "6 In (2 at 2.65 and 4 at 2.70 Å) and 3 Y (1 at 2.93 and 2 at 3.15 Å)", "In": "3 Ni (1 at 2.65 and 2 at 2.70 Å), 4 In (1 at 2.93, 1 at 3.11 and 2 at 3.17 Å) and 5 Y (2 at 3.18, 1 at 3.35 and 2 at 3.42 Å)"}, "shortest_distances_of_other_pairs_Å": {"Y–Y": 3.91}, "lowest_mixture_of_other_formulas": [{"formula": "Y5Ni6In11", "space_group": "Cmmm", "share_of_atoms": 0.786, "formation_energy_eV_per_atom": -0.488, "structure_is_by_analogy": true}, {"formula": "Y3Ni2In4", "space_group": "P-6", "share_of_atoms": 0.107, "formation_energy_eV_per_atom": -0.593, "structure_is_by_analogy": true}, {"formula": "Y3NiIn5", "space_group": "P-62m", "share_of_atoms": 0.107, "formation_energy_eV_per_atom": -0.604, "structure_is_by_analogy": true}], "energy_above_that_mixture_meV_per_atom": -23}, "measured": ["Measured at an unlisted temperature: a = 4.315 Å, b = 10.420 Å and c = 7.300 Å (Hlukhyy et al., Journal of Solid State Chemistry 177, 1359, 2004; COD 1535350). The relaxed volume is 0.4% larger. In the measured cell, the relaxed fractional coordinates put every atom within 0.02 Å of its measured place.", "Measured: volume 20.52 Å³/atom (diffraction)."], "notes_on_the_results": {"notes": ["The formation energy is relative to hcp Y (ferromagnetic in r²SCAN, unlike the real metal; the moments lower it by about 40 meV per atom), ferromagnetic fcc Ni and tetragonal In.", "Another structure of this formula, in space group Cmcm too, lies 5 meV per atom above the crystal, which counts as a tie, and has nearly the same volume.", "No lower state came from starting with parallel or opposed spins."]}, "run_times": {"relaxation_and_ground_state": ["r²SCAN single point, 9 runs (8 atoms): from 6 s (240 k-points, light settings) to 57 s (240 k-points, spin-polarised, light settings) on 4 vCPUs (AMD EPYC), summing to 3.0 min.", "r²SCAN single point, 4 runs (16 atoms, spin-polarised, light settings): from 13 s (120 k-points) to 44 s (150 k-points) on 16 vCPUs (AMD EPYC), summing to 1.8 min.", "r²SCAN relaxation (8 atoms, 240 k-points, 6 steps): 25 s on 16 vCPUs (AMD EPYC).", "r²SCAN single point with band energies (8 atoms, 300 k-points, bands at 244 k-points): 10 s on 16 vCPUs (AMD EPYC).", "Together these used 50 vCPU-minutes."]}}